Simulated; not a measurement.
{"formula": "TiNiSb", "space_group": "F-43m", "property": "relaxed structure and ground state", "method": {"name": "r²SCAN+D4", "program": "dft", "in_general": "The crystal is relaxed with density functional theory in a plane-wave PAW code, using r²SCAN+D4, with spin. That is r²SCAN, a meta-GGA functional, with the D4 correction for dispersion forces. DFT starts from a learned potential's guess (PET-MAD or PET-OMat) where that lies near the starting structure, and from the starting structure too where the guess goes far. A few collinear magnetic orders are tried wherever a moment survives, and the relaxation keeps the starting symmetry unless such an order lowers it. All this is at 0 K, for perfectly ordered crystals, without zero-point energy, spin–orbit coupling or a Hubbard U. D4 adds an attraction between pairs of atoms, whose strength goes by their elements, their numbers of neighbours and their estimated charges, and a term for triples. For many elements the pairs' strength can change abruptly with the number of neighbours, which put steps of up to 40 meV per atom in the energies of their measured crystals as we scaled the cells. Such steps turned up with Be, Na, Mg, K, Ca, Cr, Mn, Fe, Co, Ni, Rb, Sr, Tc, Ru, Pd, In, Sn, Cs, Ba, Eu, Re, Os, Tl and Pb, though seldom with some of them. Smaller ones, of up to about 7 meV per atom, also turned up with some of the other elements, most often Mo and W."}, "notes": ["The dispersion term of r²SCAN+D4 can change abruptly with an atom's number of neighbours. As we scaled measured crystals' cells, this put steps of up to 12 meV per atom in the energies of some with Ni. We didn't check this crystal or its elements' references for such a step. One could make its cell and energy wrong."], "structure": {"cell": {"a": 5.894}, "sites": [["Ti", "4a", 0, 0, 0], ["Ni", "4c", 0.25, 0.25, 0.25], ["Sb", "4b", 0.5, 0.5, 0.5]], "relaxed_in": "r²SCAN+D4", "starting_structure": "a measured one from the Crystallography Open Database", "before_relaxation": {"space_group": "F-43m", "cell": {"a": 5.878}, "sites": [["Ti", "4a", 0, 0, 0], ["Ni", "4c", 0.25, 0.25, 0.25], ["Sb", "4b", 0.5, 0.5, 0.5]]}}, "values": {"volume_Å3_per_atom": 17.06, "density_g_per_cm3": 7.41, "formation_energy_eV_per_atom": -0.566, "band_gap_eV": 0.0, "magnetic_order": "antiferromagnetic", "net_spin_moment_μB_per_formula_unit": 0.0, "largest_atomic_spin_moment_μB": 0.43}, "measured": ["Measured at an unlisted temperature: a = 5.878 Å (Acta Physica Polonica, A 44, 147, 1973; COD 1539550). The relaxed volume is 0.8% larger."], "notes_on_the_results": {"notes": ["Relaxed TiNiSb: space group F-43m, 3 atoms in the primitive cell, 17.06 Å³ per atom, 7.41 g/cm³", "Neighbours: Ti has 4 Ni at 2.55 Å and 6 Sb at 2.95 Å. Ni has 4 Ti at 2.55 Å and 4 Sb at 2.55 Å. Sb has 4 Ni at 2.55 Å and 6 Ti at 2.95 Å.", "Formation energy: −0.566 eV per atom, from ω-Ti (space group P6/mmm; r²SCAN+D4 puts this form 18 meV per atom lower than hcp Ti), ferromagnetic fcc Ni (space group Fm-3m) and rhombohedral Sb (space group R-3m).", "Magnetism: antiferromagnetic, with no net moment. Spins are opposed in half of the Ti–Ti pairs at 4.17 Å and in all at 5.89 Å. The spins form alternating (111) layers, 3.4 Å apart. The moments within atomic spheres, whose radii are about 0.4 of each atom's shortest bond and so grow with it, are Ti ±0.43 μB. DFT often gives a metal weak moments that the real one lacks, so these may not be real.", "This is the lowest state found from seven collinear starts. On the structure relaxed from parallel spins, rougher runs with fewer k-points give the states these energies in meV per Ti, by the share of Ti–Ti pairs that are opposed: this order (half at 4.17 Å), −6.9; no moments, 0. With the full k-points, and relaxed only where that promised a gain, this state lies 7.6 meV per Ti below the state without moments. Relaxing this order promised next to no gain, so its structure is the one to which the parallel start relaxed.", "Band gap (r²SCAN+D4): none, so it is a metal. The density of states at the Fermi level, averaged over about 0.1 eV, is 0.74 per eV per atom."]}, "run_times": {"this_calculation": ["r²SCAN+D4 single point, 9 runs: from 3 s (3 atoms, 9×9×9 k-mesh, light settings) to 82 s (6 atoms, 432 k-points, spin-polarised, light settings) on 4 vCPUs, summing to 2.9 min.", "r²SCAN+D4 single point (6 atoms, 2,048 k-points, spin-polarised): 24 s on 16 vCPUs (AMD EPYC).", "r²SCAN+D4 relaxation, 3 runs (3 atoms): from 7 s (9×9×9 k-mesh, 2 steps) to 59 s (16×16×16 k-mesh, 4 steps) on 4 vCPUs, summing to 81 s.", "r²SCAN+D4 single point with band energies (6 atoms, 2,048 k-points, bands at 213 k-points, spin-polarised): 31 s on 16 vCPUs (AMD EPYC).", "Together these used 32 vCPU-minutes."]}}